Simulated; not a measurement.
{"step": "W(CH3)* → W* + CH3*", "covered_by": "Si*, 18 in the cell, or 14.5 a nm²", "face": "tetragonal WSi₂(112)", "about": "Part of a network of reactions for the thermal atomic layer deposition of WSi2 on itself. The slab was cut from the crystal at rev-vdW-DF2's lattice (a = 3.226, c = 7.858 Å), and is 8.4 Å thick, with its lowest 57% of atoms held and Si outermost. In rev-vdW-DF2 it had the lowest surface energy of 19 endings of 9 low-index faces that aren't polar, each in its smallest cell, at chemical potentials midway between those of the film's equilibria with its two neighbouring solids. In rev-vdW-DF2's tests of this slab with Cl, CO and an adatom, a finer k-mesh than the energies' moved an energy of adsorption by up to 0.005 eV (0.3%), a wider cell (where the site was the same) by 0.04 eV (2.4%), and more held layers by 0.09 eV (5.5%), where the percentages are of those energies' mean size. Its outer atoms shift off their symmetric places, in patterns that lie within 0.02 eV a cell of one another. The film is taken to be this form of the crystal, though it may grow in another, or be amorphous.", "method": "Plane-wave PAW DFT in our DFT code. rev-vdW-DF2 made the structures and vibrations, from starts that learned potentials proposed, and r²SCAN+rVV10, optB88-vdW and RPBE are single points on those structures. optB88-vdW is close kin to rev-vdW-DF2, so their agreement shows little. RPBE has no dispersion, so it binds large fragments too weakly, to the slab and to each other. A star marks what is adsorbed. Energies are electronic, with no zero-point energy unless they say so. PET-MAD ran with D3 dispersion. The slab is W24Si60, with its lowest 48 atoms held, in a cell of 1.24 nm² by 27.5 Å, with a dipole correction. Its k-mesh is 2×2 shifted for structures and 3×3 for energies, which are extrapolated from a Gaussian smearing of 0.2 eV. Each energy had a search for lower electronic states. rev-vdW-DF2's also tested for a magnet, and the other methods have spin only where it found one. In a bond or a structure the slab's atoms are marked (s) and the layer's (l), and z is from the slab's highest atom under the layer alone. Atoms count as bonded within 1.22 times the sum of their covalent radii plus 0.1 Å, and hollows of different stacking aren't told apart. Wavenumbers are with the slab held still, so by the reduced mass the stretch of a bond to one of its atoms is too low, by up to about half where that atom is much the lighter. The layer is held still too, so the stretch of a heavy atom's bond to one of its light atoms can be several times too low. The layer serves as the surface. Its atoms stay near their places in the lowest arrangement found in which all touch the slab, and none of the slab's moves by over about 1.8 Å. Each energy is taken against that layer alone. Whatever the equation names is added to the whole layer. Whether such a layer would form, or last at a process's temperature, isn't tested here. Each reactant and product is at its lowest found, in a cell of its own with the whole layer.", "the_layer_alone_in_rev-vdW-DF2": {"copies_by_their_bonds": {"Si to 1 Si": 7, "Si to 2 Si and 1 W": 6, "Si to 2 Si": 2, "Si to 1 Si and 1 W": 1, "Si to 3 Si and 1 W": 1, "Si to 3 Si": 1}, "contacts_of_bonding_length_between_copies": {"Si–Si": 27}, "it_rebuilds_the_face": "It moves atoms of the slab by up to about 1.4 Å."}, "search": "The learned potential PET-MAD began 36 scans and 80 guesses with the bonds half made, and refined the lowest. DFT tried 2 of its lowest paths, and a lower one may exist. Moves between sites are taken to be faster than the step.", "known_errors": ["Against 15 barriers of small molecules on Ru, Rh, Ir and NiAl, derived from measurements (three are those of functionals that match molecular beams, one of them RPBE), the mean absolute error was 0.41 eV (46% of the mean size) in rev-vdW-DF2, 0.50 (55%) in r²SCAN+rVV10, 0.35 (39%) in optB88-vdW and 0.16 (18%) in RPBE. On average rev-vdW-DF2 put the 7 from the gas 0.56 eV (77%) too low, the 5 splittings on the surface 0.29 eV (31%) too low and the 3 recombinations 0.28 eV (22%) too high. In rev-vdW-DF2, 29 differences between them of over 0.2 eV (0.87 on average) were 58% off, and 86% had the right sign. So rev-vdW-DF2 missed our pass mark (0.2 eV and 25%, with differences under 50% off and 85% right in sign). RPBE met it. Trends between faces are barely tested. No measured case had a halogen, a precursor or a large ligand, or was on Mo or a silicide.", "In all 26 whole reactions that were checked against tabulated enthalpies (of metal halides, carbonyls and RuO₄), all four methods put the way from the gaseous precursor to the film too far uphill, by a mean 1.6 to 1.9 eV a molecule (47% to 57% of the mean size). Their spread doesn't show this error, and how it's shared among the steps is unknown.", "That check is of clean faces. Among spectators only two values were checked, water's binding among O on Ru and CO's barrier to burning among O on Rh (with 0.44 of a layer, against the measured 0.5), and the mean absolute error was 0.18 eV (20% of the mean size) in rev-vdW-DF2, 0.33 (37%) in r²SCAN+rVV10, 0.18 (21%) in optB88-vdW and 0.27 (30%) in RPBE. These are too few for a pass.", "A lower arrangement may exist. A fragment that is no step's reactant has seldom had such a start.", "Of 161 random states and tops on covered faces, a search twice as long from another seed found one lower by over 0.1 eV for 29 (18%), by 1.12 eV at most, and only a higher one for 25. It found one for 1 of the 2 that had none.", "In 14 random cases with no spin in the narrower cells, VASP's r²SCAN+rVV10 gave the saddles' heights over their two ends within 0.008 eV of this program's on average (1.0% of their mean size), and 0.04 eV at worst."], "outcome": "The top is a saddle that was converged on DFT's forces, with a negative curvature along its mode. DFT relaxations from its two sides gave the structures before and after it. Those could stop at 0.05 eV/Å, so either may be a shelf and no true minimum.", "top_above_the_reactants_eV": {"covered": {"rev-vdW-DF2": 0.62, "r²SCAN+rVV10": 0.73, "optB88-vdW": 0.82, "RPBE": 0.85, "range": "0.23 eV, 30% of their mean size (0.20 eV without RPBE)"}}, "top_above_the_products_eV": {"covered": {"rev-vdW-DF2": 1.68, "r²SCAN+rVV10": 1.86, "optB88-vdW": 1.87, "RPBE": 1.97, "range": "0.29 eV, 16% of their mean size (0.19 eV without RPBE)"}}, "reaction_energy_eV": {"covered": {"rev-vdW-DF2": -1.06, "r²SCAN+rVV10": -1.13, "optB88-vdW": -1.05, "RPBE": -1.12, "range": "0.08 eV, 7% of their mean size (0.08 eV without RPBE)", "signs": "agree"}, "clean": {"rev-vdW-DF2": 0.03, "r²SCAN+rVV10": 0.04, "optB88-vdW": 0.02, "RPBE": 0.09}}, "rates": {"about": "By transition-state theory, at kT/h over the highest in free energy of the top and the two sides, with no tunnelling, diffusion or count of equivalent paths. Where two fragments meet, a constant is per site, and is to be multiplied by both coverages. The adsorbate's atoms vibrate harmonically on a rigid slab, with imaginary modes and those under 50 cm⁻¹ raised to that, which understates the entropy of what is loosely bound. They leave out the layer's own vibrations and the entropy of its arrangements.", "°C": [200, 300, 400], "forward": {"rev-vdW-DF2_zero_point_change_to_the_top_eV": 0.0, "rev-vdW-DF2_prefactor_over_the_top_at_300_°C_per_s": "1.7e+12", "log10_rate_constant_per_s": {"rev-vdW-DF2": [5.6, 6.8, 7.6], "r²SCAN+rVV10": [4.5, 5.8, 6.8], "optB88-vdW": [3.6, 5.1, 6.1], "RPBE": [3.2, 4.8, 5.9], "range": [2.4, 2.0, 1.7], "range_without_RPBE": [2.0, 1.7, 1.5]}}, "backward": {"rev-vdW-DF2_zero_point_change_to_the_top_eV": -0.04, "rev-vdW-DF2_prefactor_over_the_top_at_300_°C_per_s": "1.7e+12", "log10_rate_constant_per_s": {"rev-vdW-DF2": [-5.3, -2.2, -0.1], "r²SCAN+rVV10": [-7.2, -3.8, -1.4], "optB88-vdW": [-7.3, -3.8, -1.4], "RPBE": [-8.3, -4.7, -2.2], "range": [3.0, 2.5, 2.1], "range_without_RPBE": [2.0, 1.6, 1.3]}}}, "in_rev-vdW-DF2": {"apart": {"W(CH3)*": "W to 7 Si and 1 W", "W*": "W to 9 Si", "CH3*": "C to 1 Si"}, "along_the_path": {"before": {"eV_against_the_top_on_the_structures_mesh": -0.22, "parting_W1–C2_Å": 2.28, "bonded": "W to 7 Si and 1 W"}, "top": {"eV_against_the_top_on_the_structures_mesh": 0.0, "parting_W1–C2_Å": 2.38, "bonded": "W to 7 Si and 1 W; C to 1 Si"}, "after": {"eV_against_the_top_on_the_structures_mesh": -1.1, "parting_W1–C2_Å": 3.89, "bonded": "W to 8 Si and 1 W; C to 1 Si"}}, "at_the_top": {"bonds_to_the_slab_Å": {"W1–Si(l)": [2.43, 2.44, 2.51, 2.52, 2.76], "W1–Si(s)": [2.53, 2.6], "W1–W(s)": [3.13], "C2–Si(l)": [2.3]}, "own_bonds_Å": {"W1–C2": 2.38, "C2–H3": 1.1, "C2–H4": 1.11, "C2–H5": 1.1}, "bader_charge_e": -0.13, "bader_charges_e": {"W1": 0.27, "C2": -0.47, "H3": 0.04, "H4": 0.01, "H5": 0.02}, "work_function_eV": {"the_layer_alone": 4.77, "with_it": 4.57}, "wavenumbers_cm-1": "93i 114 155 178 185 222 363 501 743 1170 1370 1382 2876 2955 3000", "structure_Å": "W1 0.00 0.00 1.36; C2 -1.13 0.49 3.40; H3 -0.37 -0.03 4.00; H4 -2.09 0.04 3.73; H5 -1.12 1.55 3.69; W(s) 0.18 -1.16 -1.54; Si(s) -0.82 1.22 -0.70; Si(s) 2.02 0.31 -0.24; Si(l) -2.35 0.68 1.46; Si(l) -1.35 -2.27 2.17; Si(l) 2.25 0.19 2.25; Si(l) 0.78 -2.29 0.71; Si(l) 0.31 2.50 1.26"}}, "doubts": ["Some of these results are doubtful; see the notes after them."], "notes_on_the_results": {"doubts": ["W(CH3)* moves an atom of the slab or the layer by 1.05 Å, so it doesn't simply lie on the face as that was cut.", "In rev-vdW-DF2 1 of 5 starts of W* didn't stay as they were. The lowest of those moved an atom of the surface by 1.7 Å, 0.86 eV above the given state.", "CH3* moves distant atoms of the slab or the layer by up to 0.59 Å, so its energy may include a change of the face itself.", "In rev-vdW-DF2 1 of 4 starts of CH3* didn't stay as they were. The lowest of those moved an atom of the surface by 1.8 Å, 0.45 eV above the given state."]}, "run_times": ["a search for a fragment's layers with the learned potential PET-MAD (113 atoms): 3,032 s on 16 vCPUs (AMD EPYC).", "anneals by molecular dynamics, and relaxations with a learned potential, and not DFT (102 atoms): 103 s on one shared H100.", "relaxations with a learned potential, and not DFT (102 atoms): 2 s on one shared H100.", "rev-vdW-DF2 relaxation of a slab in our DFT code, 5 runs (102 atoms): 54 to 123 s each on 16 vCPUs (AMD EPYC).", "rev-vdW-DF2 single point on a slab in our DFT code, with a search for lower electronic states, 4 runs (102 to 107 atoms): 28 to 286 s each on 16 vCPUs (AMD EPYC).", "a search for a fragment's poses with the learned potential PET-MAD (107 atoms): 344 s on 16 vCPUs (AMD EPYC).", "a search for a step's saddles with the learned potential PET-MAD (107 atoms): 3,089 s on 16 vCPUs (AMD EPYC).", "rev-vdW-DF2 search for a saddle and its ends in our DFT code, with the learned potential PET-MAD choosing the steps (107 atoms): 2,451 s on 16 vCPUs (Intel Xeon).", "r²SCAN+rVV10 single point on a slab in our DFT code, with a search for lower electronic states, 2 runs (102 to 107 atoms): 154 to 302 s each on 16 vCPUs (AMD EPYC, Intel Xeon).", "optB88-vdW single point on a slab in our DFT code, with a search for lower electronic states, 2 runs (102 to 107 atoms): 39 to 45 s each on 16 vCPUs (AMD EPYC).", "RPBE single point on a slab in our DFT code, with a search for lower electronic states, 2 runs (102 to 107 atoms): 51 to 166 s each on 16 vCPUs (AMD EPYC, Intel Xeon).", "rev-vdW-DF2 force constants of an adsorbate by finite differences in our DFT code (107 atoms): 543 s on 16 vCPUs (Intel Xeon)."]}